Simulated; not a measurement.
{"material": "amorphous SiO₂/largely crystalline HfO₂ with an oxide layer of 50% Ca and 50% Ga", "family": "dipole layers between amorphous silica and largely crystalline hafnia", "design": {"dopant": "Ca", "codopant": "Ga", "share": 50}, "added_cations_1e14_per_cm2": {"Ca": 3.63, "Ga": 3.63}, "method": "Learned potentials made this structure. NEP89 quenched the two films, and PET-MAD relaxed them, and then, with every mass set to 25 u, melted the middle of the stack at 5000 K, held it at 3200 K for 4.5 ps, cooled it to 1400 K in 9 ps and then to 100 K, and relaxed it. r²SCAN at 500 eV (PAW, Γ point, dipole correction) then relaxed it for up to 12 steps, towards 0.12 eV/Å. Atoms tagged 0 stayed where the potentials put them, and those tagged 2 moved as one body. The undoped stacks' and crystalline oxides' values were calculated beforehand in the DFT code, with the same PAW files. A threshold shift is the vacuum step of a blank, which is the same stack with a layer of HfO₂, less this stack's.", "check_against_measurements": "This method missed its check: for six elements, differences between mean shifts were 0.32 V off, where 0.25 was allowed and predicting no change gives 0.44. That supports a large change's direction, and not its size. The other quantities are unchecked. No measured shift was compared for Ca. No measured shift was compared for Ga.", "limits": "There is no silicon channel, gate metal or fixed charge, and the layer was put at the interface by hand. The potentials have no explicit long-range electrostatics. PET-MAD's energies favour large dipoles more than r²SCAN's do, so it probably exaggerates differences between layers. The slab's free faces can set its gap. The melt's height is fixed by an assumed volume for each oxide, which the added thickness mostly repeats.", "note": "This is one small glass. Its step scatters from glass to glass by 0.6 to 1.2 V, depending on the layer, so only the mean of many is a prediction. A state's shares are as the DFT code divides it among the atoms, and another division would give other shares.", "zero_of_the_shifts": "The blank only adds HfO₂ to HfO₂, which should shift nothing, yet its vacuum step lies 0.26 ± 0.05 V from that of the stack with no layer, for an unknown cause. So the zero of these shifts is unsure by about that much, and those from the blank were mostly more negative than the measured ones.", "threshold_shift_of_all_cells_V": {"mean": -0.454, "standard_error": 0.081, "cells": 127, "mean_from_the_stack_with_no_layer": -0.193}, "r2SCAN": {"vacuum_step_hafnia_less_silica_eV": -0.325, "slab_gap_eV": 4.259, "highest_filled_state_shares": {"O": 0.95, "Si": 0.0, "Hf": 0.05, "Ga": 0.0, "Ca": 0.0}, "lowest_empty_state_shares": {"O": 0.62, "Si": 0.09, "Hf": 0.11, "Ga": 0.13, "Ca": 0.05}, "threshold_shift_V": -1.264, "largest_force_left_eV_per_angstrom": 0.075, "dopants": {"Ca": {"effective_coordination_number": 5.01, "oxygen_bond_angstrom": 2.359, "share_of_its_oxygens_on_Si": 0.37, "share_of_its_oxygens_on_Hf": 0.68}, "Ga": {"effective_coordination_number": 4.1, "oxygen_bond_angstrom": 1.896, "share_of_its_oxygens_on_Si": 0.23, "share_of_its_oxygens_on_Hf": 0.62}}, "Si_O_Si_bridges": 45, "oxygens_on_one_Si": 6, "O_O_bonds": 0}, "structure_from_the_learned_potentials": {"cell_angstrom": [10.5, 10.5, 29.0], "elements": "O Si O O Si O O O O O O O Si Si O O Si Si O O Si O O O O O O Si Si O Si Si O Si Si Si O Si O O O Si Si O O O O O Si Si O O Si Si O O O O O O Si O O O O Si O O O O Si O O O O Hf O O Hf O O O O O O O Hf O O O O O O Hf O O O O Hf O O O Hf Hf O O Hf Hf O O O O O O O O Hf O Hf O Hf Hf O Hf O Hf O Hf O Hf Hf O Hf O O Hf O Hf Hf O O Hf O Hf O Ga Ca Ga O O Ca O O Ca O O Ca O O Ga Ga O", "tags": "111010100010011100000100100111111011000101011111000100100001010010110010122222112211112221212122112212111122211111121222122221212111212122211211111111111111111111", "positions_angstrom": [[2.167, 3.736, 10.277], [9.381, 7.23, 13.229], [0.336, 3.098, 12.194], [10.174, 3.996, 5.421], [4.739, 3.196, 12.12], [6.128, 1.006, 5.899], [5.746, 1.057, 10.476], [4.032, 7.667, 8.522], [0.287, 7.834, 7.737], [8.171, 8.088, 8.087], [3.465, 2.234, 12.349], [9.475, 1.37, 5.812], [5.433, 10.312, 6.794], [3.589, 4.33, 9.765], [9.518, 9.163, 10.07], [0.297, 1.021, 10.464], [9.619, 8.668, 8.487], [2.504, 10.096, 7.055], [2.319, 4.42, 5.8], [2.261, 8.677, 6.253], [0.765, 8.012, 6.193], [6.784, 7.003, 10.067], [1.303, 0.606, 6.682], [10.314, 9.224, 5.582], [9.049, 0.709, 11.982], [5.412, 8.695, 6.476], [7.575, 3.194, 5.723], [1.555, 7.129, 11.753], [5.287, 10.239, 11.371], [3.827, 5.814, 10.448], [6.801, 7.674, 11.517], [0.065, 1.483, 12.032], [10.08, 4.058, 9.999], [4.936, 7.294, 7.218], [4.198, 6.12, 12.032], [0.808, 4.141, 11.019], [6.409, 2.52, 8.025], [6.594, 1.3, 9.087], [6.242, 6.45, 7.666], [4.773, 3.474, 10.468], [8.523, 5.543, 8.645], [9.304, 0.286, 10.341], [10.264, 0.127, 6.466], [8.148, 1.093, 9.549], [0.925, 5.662, 11.501], [8.237, 7.285, 12.103], [5.553, 6.982, 12.285], [6.66, 9.291, 11.457], [9.132, 2.937, 6.13], [0.816, 5.0, 6.054], [6.099, 10.469, 8.276], [1.948, 7.925, 10.376], [6.217, 2.586, 6.4], [9.75, 4.507, 8.519], [0.454, 7.495, 16.166], [9.269, 3.171, 7.734], [0.504, 5.069, 7.652], [4.152, 6.164, 6.342], [0.719, 6.55, 5.489], [4.162, 9.326, 10.631], [3.755, 4.588, 6.572], [2.929, 6.972, 12.602], [2.544, 9.824, 8.647], [3.454, 4.271, 8.136], [9.406, 5.707, 13.85], [7.463, 6.754, 8.658], [4.379, 4.7, 12.765], [6.15, 2.863, 12.83], [3.888, 0.28, 6.652], [4.923, 3.544, 6.074], [3.184, 8.634, 9.549], [9.679, 10.195, 7.929], [1.144, 9.937, 18.94], [2.887, 2.488, 21.559], [0.161, 2.479, 21.753], [4.291, 7.729, 22.049], [2.919, 0.73, 23.51], [8.171, 0.731, 23.51], [0.087, 4.005, 18.205], [3.687, 9.868, 17.561], [0.155, 5.976, 21.758], [8.165, 4.23, 23.524], [9.4, 4.144, 19.928], [9.581, 5.845, 17.961], [3.928, 0.794, 19.764], [7.494, 6.324, 16.189], [9.538, 4.226, 22.049], [2.915, 4.228, 23.519], [0.48, 0.724, 23.568], [0.048, 4.199, 16.12], [2.878, 5.973, 21.562], [6.959, 7.394, 18.969], [8.128, 5.974, 21.563], [8.204, 5.936, 19.486], [8.138, 2.49, 21.563], [0.162, 9.474, 21.75], [2.749, 9.978, 14.532], [4.292, 7.788, 19.988], [1.629, 2.478, 23.141], [8.168, 7.727, 23.514], [2.216, 7.469, 18.708], [5.726, 7.734, 23.579], [6.046, 7.381, 17.065], [10.304, 0.677, 18.145], [2.536, 2.35, 14.982], [6.485, 2.311, 17.867], [4.291, 4.23, 22.048], [6.88, 2.482, 23.146], [5.407, 9.478, 21.757], [6.736, 0.612, 19.642], [9.25, 0.806, 19.918], [9.082, 9.566, 17.894], [9.228, 7.742, 19.998], [4.208, 4.184, 19.968], [5.062, 0.873, 15.867], [0.476, 7.727, 23.574], [0.176, 2.451, 15.01], [5.731, 0.73, 23.571], [9.543, 7.725, 22.046], [5.724, 4.23, 23.577], [7.782, 9.327, 19.352], [4.297, 0.732, 22.045], [2.916, 7.727, 23.516], [6.875, 5.979, 23.149], [5.412, 2.483, 21.756], [7.839, 2.416, 19.399], [5.404, 5.982, 21.762], [2.953, 9.282, 19.315], [2.885, 9.477, 21.56], [3.425, 6.037, 19.329], [9.541, 6.262, 15.842], [9.195, 2.482, 17.902], [1.628, 9.474, 23.141], [1.163, 2.22, 18.595], [8.137, 9.477, 21.561], [2.908, 2.706, 19.415], [0.474, 4.226, 23.575], [9.548, 0.726, 22.043], [6.878, 9.479, 23.143], [3.993, 2.669, 17.732], [5.041, 8.181, 15.621], [1.624, 5.974, 23.145], [9.081, 8.139, 14.506], [5.34, 0.662, 18.086], [1.895, 4.617, 18.929], [4.144, 2.551, 15.83], [7.162, 0.989, 13.498], [5.615, 4.036, 17.701], [4.81, 5.853, 17.81], [0.14, 0.848, 16.108], [7.173, 4.238, 14.358], [6.323, 9.411, 17.776], [5.453, 3.856, 15.814], [0.561, 9.339, 14.833], [0.356, 7.814, 12.643], [0.867, 0.945, 13.325], [0.172, 7.929, 18.312], [4.989, 0.142, 12.88], [8.844, 2.463, 14.372], [4.125, 9.716, 15.685], [2.956, 1.043, 13.609], [6.946, 4.414, 19.031]]}, "structure_after_r2SCAN": {"cell_angstrom": [10.5, 10.5, 29.0], "elements": "O Si O O Si O O O O O O O Si Si O O Si Si O O Si O O O O O O Si Si O Si Si O Si Si Si O Si O O O Si Si O O O O O Si Si O O Si Si O O O O O O Si O O O O Si O O O O Si O O O O Hf O O Hf O O O O O O O Hf O O O O O O Hf O O O O Hf O O O Hf Hf O O Hf Hf O O O O O O O O Hf O Hf O Hf Hf O Hf O Hf O Hf O Hf Hf O Hf O O Hf O Hf Hf O O Hf O Hf O Ga Ca Ga O O Ca O O Ca O O Ca O O Ga Ga O", "tags": "111010100010011100000100100111111011000101011111000100100001010010110010122222112211112221212122112212111122211111121222122221212111212122211211111111111111111111", "positions_angstrom": [[2.242, 3.686, 10.272], [9.492, 7.265, 13.218], [0.439, 3.053, 12.169], [10.174, 3.996, 5.421], [4.879, 3.199, 12.059], [6.128, 1.006, 5.899], [5.732, 1.076, 10.454], [4.032, 7.667, 8.522], [0.287, 7.834, 7.737], [8.171, 8.088, 8.087], [3.646, 2.179, 12.23], [9.475, 1.37, 5.812], [5.433, 10.312, 6.794], [3.644, 4.325, 9.758], [9.527, 9.15, 10.069], [0.322, 1.002, 10.411], [9.619, 8.668, 8.487], [2.504, 10.096, 7.055], [2.319, 4.42, 5.8], [2.261, 8.677, 6.253], [0.765, 8.012, 6.193], [6.86, 6.948, 10.105], [1.303, 0.606, 6.682], [10.314, 9.224, 5.582], [9.155, 0.674, 12.012], [5.412, 8.695, 6.476], [7.575, 3.194, 5.723], [1.609, 7.098, 11.701], [5.348, 10.242, 11.335], [3.848, 5.812, 10.438], [6.828, 7.678, 11.528], [0.186, 1.425, 12.002], [10.129, 4.044, 9.986], [4.936, 7.294, 7.218], [4.233, 6.102, 12.023], [0.877, 4.105, 10.989], [6.409, 2.52, 8.025], [6.594, 1.3, 9.087], [6.242, 6.45, 7.666], [4.894, 3.524, 10.41], [8.523, 5.543, 8.645], [9.32, 0.275, 10.362], [10.264, 0.127, 6.466], [8.144, 1.074, 9.578], [0.998, 5.631, 11.448], [8.223, 7.342, 12.23], [5.556, 7.01, 12.264], [6.695, 9.282, 11.354], [9.132, 2.937, 6.13], [0.816, 5.0, 6.054], [6.099, 10.469, 8.276], [1.994, 7.911, 10.343], [6.217, 2.586, 6.4], [9.75, 4.507, 8.519], [0.99, 7.387, 15.905], [9.269, 3.171, 7.734], [0.504, 5.069, 7.652], [4.152, 6.164, 6.342], [0.719, 6.55, 5.489], [4.173, 9.355, 10.638], [3.755, 4.588, 6.572], [2.954, 6.938, 12.596], [2.544, 9.824, 8.647], [3.454, 4.271, 8.136], [9.619, 5.704, 13.71], [7.463, 6.754, 8.658], [4.44, 4.674, 12.722], [6.302, 2.881, 12.764], [3.888, 0.28, 6.652], [4.923, 3.544, 6.074], [3.211, 8.651, 9.547], [9.679, 10.195, 7.929], [1.816, 9.91, 18.745], [3.574, 2.461, 21.37], [0.849, 2.453, 21.564], [4.979, 7.703, 21.86], [3.607, 0.704, 23.321], [8.858, 0.705, 23.321], [0.733, 3.979, 18.034], [4.362, 9.845, 17.407], [0.842, 5.95, 21.569], [8.852, 4.204, 23.336], [10.07, 4.131, 19.74], [10.222, 5.824, 17.795], [4.607, 0.763, 19.592], [8.017, 6.181, 16.118], [10.225, 4.2, 21.86], [3.602, 4.202, 23.33], [1.168, 0.698, 23.38], [0.566, 4.181, 15.921], [3.566, 5.947, 21.373], [7.608, 7.386, 18.794], [8.816, 5.947, 21.374], [8.845, 5.928, 19.308], [8.825, 2.463, 21.374], [0.849, 9.448, 21.561], [3.104, 9.933, 14.542], [4.956, 7.752, 19.798], [2.316, 2.452, 22.952], [8.855, 7.701, 23.325], [2.883, 7.454, 18.504], [6.414, 7.707, 23.39], [6.644, 7.375, 16.911], [10.97, 0.654, 17.985], [3.02, 2.3, 14.898], [7.144, 2.295, 17.649], [4.978, 4.204, 21.86], [7.567, 2.456, 22.957], [6.095, 9.452, 21.568], [7.399, 0.602, 19.446], [9.914, 0.777, 19.73], [9.757, 9.534, 17.703], [9.906, 7.716, 19.797], [4.868, 4.151, 19.772], [5.625, 0.84, 15.606], [1.164, 7.701, 23.385], [0.516, 2.404, 14.855], [6.418, 0.704, 23.382], [10.23, 7.699, 21.857], [6.411, 4.204, 23.389], [8.462, 9.309, 19.159], [4.984, 0.706, 21.856], [3.603, 7.7, 23.327], [7.562, 5.953, 22.96], [6.1, 2.456, 21.567], [8.491, 2.398, 19.215], [6.092, 5.955, 21.574], [3.613, 9.255, 19.155], [3.573, 9.451, 21.372], [4.061, 6.009, 19.158], [10.072, 6.14, 15.712], [9.842, 2.466, 17.731], [2.315, 9.448, 22.952], [1.819, 2.204, 18.389], [8.825, 9.451, 21.373], [3.557, 2.674, 19.243], [1.161, 4.199, 23.386], [10.235, 0.7, 21.855], [7.565, 9.452, 22.954], [4.636, 2.581, 17.57], [5.616, 8.173, 15.459], [2.311, 5.948, 22.956], [9.367, 8.124, 14.548], [6.003, 0.643, 17.905], [2.54, 4.583, 18.76], [4.656, 2.521, 15.682], [7.215, 1.029, 13.721], [6.266, 4.02, 17.511], [5.445, 5.824, 17.644], [0.616, 0.811, 15.938], [7.605, 4.288, 14.167], [7.009, 9.409, 17.572], [5.97, 3.823, 15.646], [0.899, 9.3, 14.712], [0.408, 7.844, 12.515], [1.104, 0.894, 13.221], [0.84, 7.894, 18.075], [5.117, 0.122, 12.87], [9.151, 2.442, 14.346], [4.615, 9.664, 15.527], [3.341, 0.972, 13.558], [7.595, 4.38, 18.863]]}, "run_times": ["melt and quench of 2 cells with the learned potential PET-MAD, 64 runs (162 atoms): 1,924 to 5,153 s each on 4 vCPUs (AMD EPYC, Intel Xeon).", "r²SCAN relaxation, 127 runs (162 atoms): 104 to 951 s each on 16 vCPUs (AMD EPYC, Intel Xeon).", "HSE06 single point, 4 runs (162 atoms): 453 to 1,264 s each on 16 vCPUs (AMD EPYC, Intel Xeon)."]}